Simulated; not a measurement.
{"formula": "Sr5Mo2N7", "space_group": "P-1", "property": "Seebeck coefficient against doping and temperature", "of": {"carriers": "electrons"}, "method": {"name": "Boltzmann equation at a constant relaxation time, on r²SCAN's bands with spin–orbit coupling", "program": "The DFT code and BoltzTraP2 26.3.1", "known_error": "In our only tests with gaps over 1 eV in r²SCAN, on three oxides and TiCoSb, whose gaps reach 2.2 eV, it fell short of all 14 measured coefficients, typically by a third. Our checks add no k-points between the lines that a note describes, so a value can occasionally be off by several times what they show, above all where many bands cross near an edge, as in a supercell."}, "notes": ["Each mass is that of one parabolic band with as many electrons and the same conductivity or Seebeck coefficient. Those are of the electrons alone, and count the undoped crystal's own among them.", "The values without an axis are for grains of all orientations side by side. In so low a symmetry the axes are the conductivity's principal ones, which are found anew at each doping and temperature.", "While one sign of carrier conducts, the coefficient depends on how the relaxation time changes with energy, and not on its length. The second set of values has scattering in proportion to the density of states, which in doped crystals missed measurements by more, nearly always falling short, and sometimes had the wrong sign.", "The highest power factor is sought among the dopings of 10¹⁷ to 10²¹ per cm³ that give the coefficient the carriers' own sign, and leave the Fermi level within 0.5 eV of the gap.", "Doping only moves the Fermi level in the static crystal's bands, which is crude at 10²¹ per cm³. Phonon drag and polarons are left out, and whether the crystal can be so doped or so heated isn't calculated.", "The remaining notes are on the crystal's structure and ground state.", "The gap in r²SCAN is typically 20 to 30% too narrow, by our tests."], "structure": {"cell": {"a": 6.453, "b": 9.26, "c": 9.316, "alpha": 64.71, "beta": 83.38, "gamma": 89.38}, "sites": [["Sr", "2i", 0.0959, 0.2087, 0.4241], ["Sr", "2i", 0.2057, 0.4158, 0.6483], ["Sr", "2i", 0.237, 0.0115, 0.0595], ["Sr", "2i", 0.3473, 0.5904, 0.1746], ["Sr", "2i", 0.3972, 0.845, 0.7383], ["Mo", "2i", 0.0783, 0.3563, 0.0252], ["Mo", "2i", 0.3802, 0.785, 0.4134], ["N", "2i", 0.0318, 0.5518, 0.8234], ["N", "2i", 0.0892, 0.8082, 0.9645], ["N", "2i", 0.15, 0.6729, 0.3989], ["N", "2i", 0.2694, 0.9491, 0.4584], ["N", "2i", 0.3476, 0.2991, 0.0514], ["N", "2i", 0.451, 0.1359, 0.783], ["N", "2i", 0.4672, 0.3465, 0.4223]], "relaxed_in": "r²SCAN", "starting_structure": "a measured one from the Crystallography Open Database"}, "values": {"net_doping_per_cm3": [1e+18, 1e+19, 1e+20, 1e+21], "seebeck_coefficient_microvolt_per_K": {"300 K": [-589, -392, -207, -63], "600 K": [-684, -486, -291, -113], "900 K": [-726, -532, -334, -144]}, "seebeck_coefficient_with_scattering_by_density_of_states_microvolt_per_K": {"300 K": [-507, -311, -132, -16], "600 K": [-616, -418, -225, -68], "900 K": [-676, -480, -284, -110]}, "seebeck_coefficient_by_axis_microvolt_per_K": {"best conducting": {"300 K": [-578, -382, -198, -57], "600 K": [-672, -474, -279, -99], "900 K": [-714, -519, -322, -147]}, "second": {"300 K": [-598, -401, -215, -60], "600 K": [-691, -492, -297, -118], "900 K": [-732, -538, -340, -135]}, "third": {"300 K": [-602, -405, -217, -82], "600 K": [-700, -502, -306, -129], "900 K": [-740, -545, -347, -155]}}, "conductivity_over_relaxation_time_1e18_per_ohm_m_s": {"300 K": [0.016, 0.16, 1.5, 9.9], "600 K": [0.011, 0.11, 1.1, 8.2], "900 K": [0.0085, 0.084, 0.82, 6.8]}, "conductivity_over_relaxation_time_by_axis_1e18_per_ohm_m_s": {"best conducting": {"300 K": [0.023, 0.23, 2.1, 13], "600 K": [0.015, 0.15, 1.4, 10], "900 K": [0.011, 0.1, 1.0, 8.1]}, "second": {"300 K": [0.016, 0.16, 1.5, 11], "600 K": [0.012, 0.12, 1.1, 9.0], "900 K": [0.0094, 0.093, 0.91, 7.5]}, "third": {"300 K": [0.0086, 0.086, 0.82, 6.1], "600 K": [0.0068, 0.067, 0.66, 5.5], "900 K": [0.0056, 0.055, 0.54, 4.7]}}, "undoped_seebeck_coefficient_microvolt_per_K": {"900 K": -707}, "undoped_seebeck_coefficient_with_scattering_by_density_of_states_microvolt_per_K": {"900 K": -784}, "undoped_seebeck_coefficient_by_axis_microvolt_per_K": {"best conducting": {"900 K": -672}, "second": {"900 K": -685}, "third": {"900 K": -817}}, "undoped_conductivity_over_relaxation_time_1e18_per_ohm_m_s": {"900 K": 0.00099}, "undoped_conductivity_over_relaxation_time_by_axis_1e18_per_ohm_m_s": {"best conducting": {"900 K": 0.0012}, "second": {"900 K": 0.0011}, "third": {"900 K": 0.00062}}, "undoped_carriers_of_each_sign_per_cm3": {"900 K": 1e+17}, "fermi_level_above_the_conduction_band_bottom_eV": {"300 K": [-0.11, -0.05, 0.02, 0.13], "600 K": [-0.29, -0.17, -0.05, 0.11], "900 K": [-0.49, -0.32, -0.14, 0.07]}, "conductivity_mass_in_electron_masses": {"300 K": [1.8, 1.8, 1.9, 2.9], "600 K": [2.5, 2.5, 2.6, 3.5], "900 K": [3.3, 3.3, 3.4, 4.2]}, "seebeck_mass_in_electron_masses": {"300 K": [2.1, 2.1, 2.2, 2.1], "600 K": [2.2, 2.2, 2.2, 2.1], "900 K": [2.1, 2.1, 2.1, 1.9]}, "highest_power_factor_over_relaxation_time_1e10_W_per_m_K2_s": {"300 K": 7.0, "600 K": 12, "900 K": 15}, "doping_at_that_power_factor_per_cm3": {"300 K": 2e+20, "600 K": 4e+20, "900 K": 6e+20}, "seebeck_coefficient_at_that_power_factor_microvolt_per_K": {"300 K": -153, "600 K": -174, "900 K": -184}, "gap_of_these_bands_eV": 1.42}, "ground_state": {"method": "r²SCAN", "program": "dft", "energy_above_hull_meV_per_atom": 0, "magnetic_order": "none"}, "notes_on_the_results": {"notes": ["The bands have a gap of 1.42 eV, against a gap of 1.42 eV without spin–orbit coupling.", "Within 0.3 eV of their bottom, the conduction bands have minima at the zone-boundary point k = (0.5, 0, 0.5) (one valley), at the zone-boundary point k = (0.5, −0.5, 0) (one valley, 0.04 eV higher), at the zone-boundary point k = (0.5, 0, 0) (one valley, 0.16 eV higher) and at a point near k = (0.4, −0.33, 0.21) (2 valleys, 0.21 eV higher). Here k is in the reciprocal axes of the conventional cell. Valleys with a barrier of under 15 meV between them count as one. Where two bands cross, the interpolation can make the crossing look like a valley.", "The sums count the calculated bands' states within 1.2 eV of the band edges, with BoltzTraP2's limit on the Fermi function's argument (fd._FD_XMAX) set to 60. For the second set, our script finds the mean squared velocity at each energy in bins of 0.005 meV, on up to eight randomly shifted k-meshes.", "BoltzTraP2 interpolated the bands from 964 k-points that symmetry leaves distinct, and misses further points near the edges by about 1 meV. The crystal's lattice planes lie up to 8.4 Å apart, so each k-point near a band edge was put on a line of 16 across the zone, at right angles to those planes. As a check, the sums were repeated with lines of half as many, and with a Fourier series that is smoother from one line to the next, each time with other random shifts. That changes the given tables of Seebeck coefficients and conductivities by 3% or less, with a coefficient's size taken as at least 86 μV/K and at most 500.", "The undoped values hang on the gap, and the coefficient above all on the assumption that electrons and holes have the same relaxation time. At 300 and 600 K so few carriers cross the gap that they aren't given."]}, "run_times": {"this_property": ["r²SCAN+SOC single point with band energies, 2 runs (28 atoms, 24 k-points): 88 s (bands at 42 k-points) and 1.8 min (bands at 161 k-points) on 16 vCPUs (AMD EPYC).", "r²SCAN+SOC single point with band energies, 5 runs (28 atoms, 24 k-points, bands at 159 k-points): 4.3 to 8.7 min each on 16 vCPUs (Intel Xeon), summing to 34 min.", "BoltzTraP2, band interpolation and Boltzmann transport, 3 runs (28 atoms, 9 bands): from 7 s (484 irreducible k-points) to 12 s (964 irreducible k-points) on 4 vCPUs (AMD EPYC), summing to 29 s.", "BoltzTraP2, band interpolation and search for valleys (28 atoms, 9 bands, 175 irreducible k-points): 3 s on 4 vCPUs (AMD EPYC).", "Together these used 9.9 vCPU-hours."]}}